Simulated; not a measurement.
{"formula": "Li2ZnSnSe4", "space_group": "Pc", "property": "point defect", "of": {"defect": "Li vacancy", "site": ["Li", "2a", 0.2534, 0.335, 0.755]}, "method": {"name": "HSE06 supercell at one k-point, with the atoms held where r²SCAN left them after a search in PBEsol, and corrected for its size", "program": "VASP 6.6.1, with our DFT code for the band gap and the permittivities, and pydefect 0.10.1 for the correction", "known_error": "This sort of defect wasn't checked systematically, but donors' levels deeper than 0.1 eV were 0.3 eV from measured ones on average, and anion vacancies' 0.5 eV; it binds localised holes less deeply than our study in r²SCAN, by up to 2 eV in the widest gaps."}, "notes": ["The remaining notes are on the crystal's structure and ground state.", "The gap in r²SCAN is typically 20 to 30% too narrow, by our tests."], "caution": "Some of these results are doubtful; see the notes after them.", "values": {"host_band_gap_eV": 2.57, "stable_charges": [0, -1], "further_charges_may_be_stable": true, "transition_levels": [{"charges": "0/-1", "above_valence_band_eV": null, "below_conduction_band_eV": null}]}, "structure": {"cell": {"a": 6.732, "b": 7.068, "c": 10.738, "beta": 128.78}, "sites": [["Li", "2a", 0, 0.1598, 0], ["Li", "2a", 0.2534, 0.335, 0.755], ["Zn", "2a", 0.7475, 0.3249, 0.2509], ["Sn", "2a", 0.4995, 0.1729, 0.5028], ["Se", "2a", 0.1166, 0.1822, 0.4982], ["Se", "2a", 0.382, 0.3277, 0.2515], ["Se", "2a", 0.6275, 0.1673, 0.0086], ["Se", "2a", 0.8689, 0.3455, 0.7507]], "relaxed_in": "r²SCAN", "starting_structure": "a measured one from the Crystallography Open Database"}, "ground_state": {"method": "r²SCAN", "program": "our DFT code", "energy_above_hull_meV_per_atom": 0, "magnetic_order": "none"}, "notes_on_the_results": {"notes": ["Charges from +1 to −1 were calculated, in a supercell of 48 atoms whose images lie 9.8 Å apart. There, at one mean-value k-point, away from Γ, VASP relaxed ten defect structures with PBEsol, and then, with r²SCAN, the best at each charge that the defect held. A relaxation stops, often at its first step in the second functional, once it is predicted to gain under 4 meV more in the first or 8 meV in the second, and that gain is counted. One that runs out of steps may have up to 50 meV left. The size correction (after Kumagai and Oba) uses a static permittivity of 7.5 to 8.3 by axis. Of two sites it is on the one that is lowest at a charge of −1, by 0.05 eV in PBEsol. Its other charges were started only there, and on another site its levels may differ.", "VASP then ran HSE06 on three of the defect's structures and on the perfect cell, with the atoms held. Those are the states that were stable in r²SCAN or might become so, and the hybrid hasn't tested any other charge. The valence-band top is the perfect cell's highest level, moved by r²SCAN's step from its k-point to the true top, and the gap of 2.6 eV is HSE06's by our DFT code. These values leave out spin–orbit coupling, which narrows the ground state's gap by 0.10 eV.", "A carrier is widely spread in the hybrid. In so small a cell its exchange with itself and the size correction then make its level too deep, so that isn't settled. In our tests such acceptors came out 0.15 to 0.35 eV deeper than measured.", "As the Fermi level rises through the gap, the defect's charge goes from 0 to −1. (0/−1) isn't settled, and came out 0.43 eV above the valence-band top and 2.14 eV below the conduction-band bottom. No positive state was found to be stable in the gap (but no starting structure put a second hole into the first one's distortion).", "Counting from the valence-band top, the study from r²SCAN's energies, in the same gap, has (0/−1) at 0.73 eV. That study's energy at a charge of 0 isn't plain r²SCAN's, whose self-interaction tends to spread a carrier. The trapped hole's energy is taken from its orbital, as calculated in the same structure without that carrier.", "At a charge of −1, its 4 nearest Se (at first 2.54 to 2.56 Å away) move about 0.15 Å inwards. At a charge of 0, with one unpaired electron and 56% of the atoms' spin on one Se, its 4 nearest Se (at first 2.54 to 2.56 Å away) move by up to 0.2 Å outwards and 0.3 Å inwards.", "At a charge of 0 a carrier has a wide orbital, which in so small a cell gains up to 0.11 eV too much by exchange with itself, so it may be bound that much less. With self-interaction taken out, the study in r²SCAN traps a hole 0.73 eV from the valence-band top, at a charge of 0. Methods can differ by half an eV or more on such a carrier, even on one structure.", "HSE06 often makes so wide a gap too narrow, by a few tenths of an eV or, in the widest, by over 2 eV, so levels may lie further from one edge or both than is given, and one just inside the true gap may be missed."]}, "run_times": {"this_property": ["Our DFT code, r²SCAN single point (16 atoms, 36 k-points): 26 s on 4 vCPUs (Intel Xeon).", "Our DFT code, HSE06 single point with band energies (16 atoms, 36 k-points, bands at 3 k-points): 4.6 min on 16 vCPUs (Intel Xeon).", "Our DFT code, r²SCAN single point with band energies (16 atoms, 54 k-points, bands at 4 k-points): 28 s on 4 vCPUs (Intel Xeon).", "Our DFT code, r²SCAN DFPT Γ-point phonons, permittivity and Born charges with their ground state (16 atoms, 36 k-points, further k-points of its own for the field's response): 2.0 min on 16 vCPUs (AMD EPYC).", "pydefect, finite-size charge corrections, 18 runs: 2 to 3 s each on 4 vCPUs, summing to 46 s.", "Its runs, timed or not, include those on the perfect crystal, and the semilocal search for the defect's structures."]}}